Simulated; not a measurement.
{"formula": "Zr2Ir", "space_group": "I4/mcm", "property": "surface energy and work function", "of": {"face": "(2 1 1)", "termination": "Ir, with Zr at 0.20 Å beneath it as cut"}, "method": {"name": "r²SCAN on a slab", "program": "dft", "known_error": "In our r²SCAN tests, work functions were 0.2 eV too low on average and up to 0.7 (37 faces of 16 crystals), and five elements' mean surface energies within 21% of measurement; compounds' are untested."}, "notes": ["The surface stress is rough: in our test on one face of a metal, it went from 0.8 to 1.9 N/m with the mesh and the thickness.", "The cut breaks 27.6 Zr–Zr (3.19 to 3.67 Å), 17.0 Zr–Ir (2.80 Å) and 2.1 Ir–Ir (2.89 Å) bonds per nm², for the two new faces together.", "The slab is bare and stoichiometric. A learned potential (PET-OMat) chose its cut and starting positions, from which r²SCAN relaxed it. A reconstruction may have been missed, and no other thickness was tried.", "The values leave out spin–orbit coupling.", "The remaining notes are on the crystal's structure and ground state.", "A real form can lie above another if it is made at high pressure or temperature. DFT can also misrank two forms, as r²SCAN puts rutile above anatase, and hcp Co above bcc."], "caution": "The crystal's structure or ground state is in some doubt; see the notes after the results.", "values": {"surface_energy_J_per_m2": 1.89, "work_function_eV": 3.94, "tensile_surface_stress_averaged_over_directions_N_per_m": 1.7, "outer_atoms_move_out_from_slab_middle_A": {"Ir": -0.27}}, "structure": {"cell": {"a": 6.502, "c": 5.779}, "sites": [["Zr", "8h", 0.1735, 0.6735, 0], ["Ir", "4a", 0, 0, 0.25]], "relaxed_in": "r²SCAN", "starting_structure": "a calculated one from the Materials Project", "slab": {"atoms": 30, "thickness_A": 13.0, "surface_cell": {"a": 5.43, "b": 8.7, "gamma": 95.4}}}, "ground_state": {"method": "r²SCAN", "program": "dft", "energy_above_hull_meV_per_atom": 33, "magnetic_order": "none"}, "notes_on_the_results": {"notes": ["The remaining notes are on the crystal's structure and ground state.", "The crystal lies 33 meV per atom above another structure of this formula, one from Alexandria in space group Pnma."]}, "run_times": {"this_property": ["The learned potential PET-OMat, first guess at the structure, which DFT may not use (6 atoms): 9 s on 4 vCPUs (Intel Xeon).", "The learned potential PET-OMat, screening and relaxations of candidate slabs, 3 runs (at most 112 atoms): from 28 s (1 face) to 1.9 min (13 faces) on 16 vCPUs (AMD EPYC), summing to 2.9 min.", "r²SCAN relaxation in a fixed cell, 3 runs (cell with vacuum): from 30 s (18 atoms, 49 k-points, 7 steps) to 78 s (30 atoms, 35 k-points, 6 steps) on 16 vCPUs, summing to 2.8 min.", "r²SCAN relaxation in a fixed cell (24 atoms, 49 k-points, cell with vacuum, 6 steps): 5 s on one H100 GPU.", "r²SCAN single point, 5 runs: from 28 s (6 atoms, 1,600 k-points) to 9.3 min (24 atoms, 100 k-points, cell with vacuum) on 4 vCPUs, summing to 15 min.", "r²SCAN single point, 3 runs: from 25 s (18 atoms, 100 k-points, cell with vacuum) to 83 s (36 atoms, 60 k-points, cell with vacuum) on 16 vCPUs (AMD EPYC), summing to 2.5 min.", "Together these used 3.2 vCPU-hours and 5 s of an H100.", "These runs were for 4 cuts of its faces together."]}}